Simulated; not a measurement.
{"formula": "CsLiHgF4", "space_group": "P2_1/m", "property": "refractive index and optical absorption", "method": {"name": "r²SCAN by independent particles, moved to HSE06's gap, without excitons, local fields, phonons or spin–orbit coupling", "program": "dft", "known_error": "In our tests on 54 crystals with direct gaps over 1.2 eV, it missed the refractive index measured below the gap by 3% on average, while Abbe numbers were about a quarter too high, and absorption near the edge was often only half the measured."}, "notes": ["If p, d or f levels of Hg form a band edge, spin–orbit coupling mixes them, which can brighten a weak or forbidden transition, though not one that parity forbids, and can shrink the spread between polarisations.", "The onsets rest on HSE06's gap, which is too narrow in such halides, and leave out excitons, which lower a real edge and so take back part of that error. In our tests on five, that gap lay from 1.5 eV under the measured edge of absorption to 0.3 above it.", "The remaining notes are on the crystal's structure and ground state.", "The gap of a halide in r²SCAN is typically 25 to 35% too narrow, by our tests.", "With spin–orbit coupling a gap in r²SCAN is usually too narrow, so it needn't be nearer the real one than the gap without."], "caution": "Some of these results are doubtful; see the notes after them.", "structure": {"cell": {"a": 5.479, "b": 5.752, "c": 7.562, "beta": 98.24}, "sites": [["Cs", "2e", 0.2293, 0.25, 0.0844], ["Li", "2e", 0.345, 0.25, 0.6757], ["Hg", "2e", 0.8134, 0.25, 0.5412], ["F", "2e", 0.4107, 0.25, 0.4489], ["F", "2e", 0.6466, 0.25, 0.8136], ["F", "4f", 0.1224, 0.0099, 0.6913]], "relaxed_in": "r²SCAN", "starting_structure": "a calculated one from the Alexandria database"}, "values": {"refractive_index_at_long_wavelengths": 1.58, "electronic_permittivity": 2.48, "refractive_index_at_589_nm": 1.59, "refractive_index_at_589_nm_by_polarisation": {"along b": 1.58, "at 36° from c": 1.6, "at 44° from a": 1.6}, "birefringence_at_long_wavelengths": 0.026, "birefringence_at_589_nm": 0.027, "abbe_number": 49, "onset_of_direct_absorption_at_1_per_μm_eV": 5.22, "onset_above_band_gap_eV": 0.7, "onset_of_direct_absorption_at_10_per_μm_eV": 5.68, "direct_absorption_at_589_nm_per_μm": 0, "efficiency_of_an_ideal_solar_cell_0.5_μm_thick_by_direct_absorption_percent": 0.0}, "ground_state": {"method": "r²SCAN", "program": "dft", "energy_above_hull_meV_per_atom": 60, "magnetic_order": "none"}, "notes_on_the_results": {"notes": ["Every transition is moved up by 1.32 eV, which makes the least direct gap 4.53 eV, as in HSE06. That is also its band gap.", "The transition across r²SCAN's least direct gap, at Γ, is forbidden or nearly so: its Kane energy 2|p|²/m is under 0.01 eV. The first transition at that point whose mean Kane energy is 1 eV or more lies 0.91 eV higher.", "Direct absorption that is under 1 per μm, but can still matter in a thick piece, begins at the least direct gap of 4.53 eV.", "Some polarisation reaches 1 per μm at 5.01 eV, and at 5.55 eV all of them do, a spread of 0.54 eV. The first polarisation lies at 23° from a and the last at 38° from c, 37° apart.", "Up to 12 eV, the mean ε₂, smoothed by 0.1 eV, has peaks of 1.3 at 7.3 eV and 0.72 at 9.0 eV.", "Spin–orbit coupling, which is left out, narrows the least direct gap by 0.14 eV, and may move the onsets by as much."]}, "run_times": {"this_property": ["HSE06 single point with band energies (14 atoms, 24 k-points, bands at 5 k-points): 25 s on 16 vCPUs (Intel Xeon).", "r²SCAN single point with independent-particle optics (14 atoms, 72 k-points, 36-point k-mesh for the optics, 108 bands, k·p interpolation between the k-points): 56 s on 4 vCPUs (Intel Xeon).", "r²SCAN single point with independent-particle optics (14 atoms, 72 k-points, 1 k-point for the optics, 24 empty bands): 21 s on 4 vCPUs (Intel Xeon).", "Together these used 12 vCPU-minutes."]}}